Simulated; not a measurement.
{"formula": "Ba5Ga5Sn", "space_group": "P-6m2", "property": "Mössbauer parameters", "of": {"nucleus": "119Sn"}, "method": {"name": "r²SCAN", "program": "dft", "known_error": "In our tests its isomer shifts missed 27 measured ones by 0.12 mm/s on average, and its splittings were typically a quarter off, and too large for tin(II)."}, "notes": ["The parameters are for atoms at rest. The splitting has the sign of eQVzz, for the excited nucleus's tabulated quadrupole moment Q of −132 mb (Stone, IAEA, INDC(NDS)-0833, 2021).", "The isomer shift is against CaSnO₃ or SnO₂, from the density at the nucleus by a straight line that is fitted to measured shifts. How well it ranks similar crystals hasn't been tested.", "Spin–orbit coupling is left out, which can move the gradients at and beside Sn. In our tests it moved some heavy elements' by next to nothing, and Bi's in Bi₂Se₃ by over half."], "values": {"sites": {"Sn": {"isomer_shift_mm_per_s": 1.94, "quadrupole_splitting_mm_per_s": -0.06, "Vzz_1e21_V_per_m2": 0.72, "asymmetry": 0, "Vzz_axis": "along c (towards a neighbouring Ba)"}}}, "structure": {"cell": {"a": 6.064, "c": 10.842}, "sites": [["Ba", "1a", 0, 0, 0], ["Ba", "2h", "1/3", "2/3", 0.3316], ["Ba", "2i", "2/3", "1/3", 0.2055], ["Ga", "2g", 0, 0, 0.3355], ["Ga", "3k", 0.8132, 0.1868, 0.5], ["Sn", "1c", "1/3", "2/3", 0]], "relaxed_in": "r²SCAN", "starting_structure": "a calculated one from the Materials Project"}, "ground_state": {"method": "r²SCAN", "program": "dft", "energy_above_hull_meV_per_atom": 10, "magnetic_order": "none"}, "notes_on_the_results": {"notes": ["At Sn, a coarser mesh of k-points changes the quadrupole splitting by 0.01 mm/s.", "By Löwdin's projections, Sn's valence shell holds 1.39 s and 3.18 p electrons, of which the p orbital along the axis of Vzz holds 1.03 electrons, and the two across it 1.07 each on average. These counts move charge from anions to cations, so they compare only between sites with like neighbours, and to about 0.03 electron. So small an imbalance says little about the gradient. In a few test crystals an s electron was worth about +3.6 mm/s of shift, and a p electron −0.4."]}, "run_times": {"this_property": ["r²SCAN single point with electric field gradients (11 atoms, 726 k-points): 11 s on 16 vCPUs (AMD EPYC).", "r²SCAN single point with electric field gradients (11 atoms, 320 k-points): 39 s on 4 vCPUs (AMD EPYC).", "r²SCAN single point (11 atoms, 405 k-points): 23 s on 4 vCPUs (AMD EPYC).", "Together these used 7.1 vCPU-minutes."]}}